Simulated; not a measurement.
{"formula": "Ba2Rh3Bi4", "space_group": "Fmmm", "property": "electric field gradients and quadrupole couplings", "method": {"name": "r²SCAN+rVV10", "program": "dft", "known_error": "In our tests on 74 crystals, none a known magnet or with a U, 83 quadrupole couplings lay typically 10% from the measured ones, but small ones can be far off, and in four salts with nearly degenerate d orbitals Fe's Mössbauer splittings were mostly 1.6 to 3 times too large."}, "notes": ["The gradients are for atoms at rest. Vzz is the tensor's principal value of largest size. A coupling is the size of eQVzz/h, for the isotope's tabulated quadrupole moment Q (Stone, IAEA, INDC(NDS)-0833, 2021, and for Bi arXiv:2503.19488). A site's number counts its element's sites in the structure's order. The gradients are calculated with harder PAW data than usual, which can change the gradients at elements other than Bi by about a tenth.", "Spin–orbit coupling is left out, which can move the gradients at and beside Bi. In our tests it moved some heavy elements' by next to nothing, and Bi's in Bi₂Se₃ by over half.", "The gradients are those of the magnetic state, whose order, uneven filling of the orbitals or slight distortion can give a site a gradient or an asymmetry that the structure's symmetry forbids. Where it makes a site's atoms differ, the largest is given. An NQR line leaves out the hyperfine field of that order, which would split it.", "The remaining notes are on the crystal's structure and ground state.", "The magnetic orders were compared without spin–orbit coupling, which is strong on Rh, and can change which is lowest."], "caution": "Some of these results are doubtful; see the notes after them.", "structure": {"cell": {"a": 6.213, "b": 10.982, "c": 14.216}, "sites": [["Ba", "8i", 0, 0, 0.3722], ["Rh", "4a", 0, 0, 0], ["Rh", "8e", 0.25, 0.25, 0], ["Bi", "16m", 0, 0.1634, 0.1429]], "relaxed_in": "r²SCAN+rVV10", "starting_structure": "a calculated one from the Alexandria database"}, "values": {"sites": {"Ba": {"Vzz_1e21_V_per_m2": 12.4, "asymmetry": 0.01, "isotope": "137Ba", "quadrupole_coupling_size_MHz": 71.0, "highest_NQR_line_MHz": 35.5}, "Rh1": {"Vzz_1e21_V_per_m2": -6.74, "asymmetry": 0.38}, "Rh2": {"Vzz_1e21_V_per_m2": 3.86, "asymmetry": 0.02}, "Bi": {"Vzz_1e21_V_per_m2": -42.8, "asymmetry": 0.19, "Vzz_axis": "at 53° to its shortest bond (to Rh)", "isotope": "209Bi", "quadrupole_coupling_size_MHz": 437, "highest_NQR_line_MHz": 72.6}}}, "ground_state": {"method": "r²SCAN+rVV10", "program": "dft", "energy_above_hull_meV_per_atom": 83, "magnetic_order": "ferromagnetic", "kind_of_order_is_decided_in_this_method": false}, "notes_on_the_results": {"notes": ["By Löwdin's projections, Bi's p orbital along the axis of Vzz holds 1.21 electrons, and the two across it 1.05 each on average. These counts move charge from anions to cations, so they compare only between sites with like neighbours, and to about 0.03 electron. In our tests an imbalance of under 0.2 electron followed the gradient poorly.", "At Ba, Rh1 and Rh2, a coarser mesh of k-points may change the gradient by up to a quarter, or by 0.04 × 10²¹ V/m² where it is small.", "The remaining notes are on the crystal's structure and ground state.", "The magnetic order is undecided, since the lowest states are too close to rank with confidence. DFT often gives a metal weak moments that the real one lacks, so this one's may not be real.", "Spin–orbit coupling takes the ground state's largest spin moment from 0.36 to 0.24 μB."]}, "run_times": {"this_property": ["r²SCAN+rVV10 single point with electric field gradients, 2 runs (9 atoms, spin-polarised, 800 eV cutoff): 2.1 min (720 k-points) and 5.5 min (1,620 k-points) on 16 vCPUs.", "r²SCAN+rVV10 single point (9 atoms, 480 k-points, spin-polarised): 55 s on 16 vCPUs (AMD EPYC).", "Together these used 2.3 vCPU-hours."]}}